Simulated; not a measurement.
{"material": "amorphous SiO₂/largely crystalline HfO₂ with an oxide layer of 75% Al and 25% Hg", "family": "dipole layers between amorphous silica and largely crystalline hafnia", "design": {"dopant": "Al", "codopant": "Hg", "share": 25}, "added_cations_1e14_per_cm2": {"Al": 5.44, "Hg": 1.81}, "method": "Learned potentials made this structure. NEP89 quenched the two films, and PET-MAD relaxed them, and then, with every mass set to 25 u, melted the middle of the stack at 5000 K, held it at 3200 K for 4.5 ps, cooled it to 1400 K in 9 ps and then to 100 K, and relaxed it. r²SCAN at 500 eV (PAW, Γ point, dipole correction) then relaxed it for up to 12 steps, towards 0.12 eV/Å. Atoms tagged 0 stayed where the potentials put them, and those tagged 2 moved as one body. The undoped stacks' and crystalline oxides' values were calculated beforehand in the DFT code, with the same PAW files. A threshold shift is the vacuum step of a blank, which is the same stack with a layer of HfO₂, less this stack's.", "check_against_measurements": "This method missed its check: for six elements, differences between mean shifts were 0.32 V off, where 0.25 was allowed and predicting no change gives 0.44. That supports a large change's direction, and not its size. The other quantities are unchecked. Measured with Al alone, in other stacks: +40 mV for each 10¹⁴/cm² (Suarez-Segovia et al., IEEE Electron Device Letters), and +0.12 V for 0.56 nm of its oxide (Zheng et al., IEEE Transactions on Electron Devices, 2022). No measured shift was compared for Hg.", "limits": "There is no silicon channel, gate metal or fixed charge, and the layer was put at the interface by hand. The potentials have no explicit long-range electrostatics. PET-MAD's energies favour large dipoles more than r²SCAN's do, so it probably exaggerates differences between layers. The slab's free faces can set its gap. The melt's height is fixed by an assumed volume for each oxide, which the added thickness mostly repeats.", "note": "This is one small glass. Its step scatters from glass to glass by 0.6 to 1.2 V, depending on the layer, so only the mean of many is a prediction. A state's shares are as the DFT code divides it among the atoms, and another division would give other shares.", "zero_of_the_shifts": "The blank only adds HfO₂ to HfO₂, which should shift nothing, yet its vacuum step lies 0.26 ± 0.05 V from that of the stack with no layer, for an unknown cause. So the zero of these shifts is unsure by about that much, and those from the blank were mostly more negative than the measured ones.", "threshold_shift_of_all_cells_V": {"mean": -0.363, "standard_error": 0.088, "cells": 101, "mean_from_the_stack_with_no_layer": -0.082}, "r2SCAN": {"vacuum_step_hafnia_less_silica_eV": 0.3, "slab_gap_eV": 1.738, "highest_filled_state_shares": {"O": 0.95, "Si": 0.0, "Hf": 0.05, "Hg": 0.0, "Al": 0.0}, "lowest_empty_state_shares": {"O": 0.47, "Si": 0.05, "Hf": 0.0, "Hg": 0.48, "Al": 0.0}, "threshold_shift_V": -1.074, "largest_force_left_eV_per_angstrom": 0.11, "dopants": {"Al": {"effective_coordination_number": 3.83, "oxygen_bond_angstrom": 1.771, "share_of_its_oxygens_on_Si": 0.28, "share_of_its_oxygens_on_Hf": 0.61}, "Hg": {"effective_coordination_number": 1.98, "oxygen_bond_angstrom": 2.016, "share_of_its_oxygens_on_Si": 0.75, "share_of_its_oxygens_on_Hf": 0.0}}, "Si_O_Si_bridges": 43, "oxygens_on_one_Si": 10, "O_O_bonds": 0}, "structure_from_the_learned_potentials": {"cell_angstrom": [10.5, 10.5, 29.0], "elements": "O O O O O O Si O O O O Si O Si O O O O O O Si Si O O O Si O O Si Si O O Si O O O Si Si O O O Si O Si O Si O O O O O Si Si Si O O Si Si O Si O Si O Si O O O Si O O O Si O O O Hf O O O Hf Hf Hf O O O Hf Hf O O O O O O O O O O O Hf O O Hf O Hf O Hf O O Hf Hf O O Hf O O Hf Hf Hf O O O O O Hf Hf Hf O O O O O O Hf O O O Hf Hf O O Hf Hf O O O O Hg Al O O Al Al Al Al O Hg Al O O O O O O", "tags": "1000110101101101010001000110101111010011010010111001100011011011001000101211222212112122121222211111122121122121211221122221211112122112111222121111111111111111111", "positions_angstrom": [[4.064, 4.837, 16.406], [0.661, 9.747, 8.352], [6.392, 0.08, 6.087], [7.056, 6.276, 7.977], [8.92, 1.288, 12.168], [6.547, 4.316, 9.711], [3.548, 4.322, 8.599], [9.69, 9.814, 13.653], [1.014, 5.761, 5.729], [10.03, 8.096, 10.044], [2.632, 5.24, 12.29], [2.032, 4.522, 6.028], [2.115, 8.762, 10.41], [6.393, 9.197, 10.103], [0.21, 8.219, 6.234], [8.573, 1.984, 9.616], [8.786, 9.761, 7.077], [3.641, 5.382, 9.816], [6.623, 9.384, 8.501], [3.448, 2.837, 9.246], [7.683, 5.137, 8.908], [3.354, 9.811, 10.487], [4.848, 4.446, 7.63], [6.923, 8.059, 6.152], [3.56, 4.6, 5.376], [10.152, 6.527, 9.695], [4.894, 6.615, 11.89], [0.083, 6.417, 8.14], [0.62, 9.283, 9.943], [8.781, 2.547, 8.101], [6.946, 7.868, 10.893], [0.27, 4.066, 12.58], [2.013, 9.326, 16.146], [3.931, 9.194, 19.756], [0.452, 0.403, 5.974], [0.81, 1.367, 13.223], [10.4, 6.648, 6.53], [6.131, 1.59, 6.654], [0.718, 5.872, 10.703], [9.538, 7.376, 15.195], [1.228, 3.154, 5.579], [0.999, 5.418, 12.235], [7.602, 1.926, 7.214], [0.953, 1.858, 6.54], [0.976, 5.62, 15.888], [5.069, 4.354, 6.023], [8.732, 5.801, 9.932], [4.795, 9.123, 10.35], [6.835, 2.513, 11.572], [2.431, 1.623, 7.15], [10.278, 2.245, 7.594], [10.22, 0.372, 12.566], [7.889, 1.403, 10.968], [3.51, 1.493, 8.342], [5.62, 2.829, 5.703], [5.017, 1.381, 7.808], [6.526, 6.845, 12.118], [6.451, 4.032, 11.295], [8.871, 6.285, 6.044], [3.926, 5.438, 11.406], [0.199, 10.355, 11.073], [7.275, 6.494, 6.385], [7.099, 5.29, 12.019], [0.555, 6.87, 14.918], [2.263, 4.556, 7.64], [8.531, 4.134, 7.97], [7.037, 0.048, 10.749], [10.399, 9.663, 6.906], [6.222, 5.468, 5.63], [3.064, 0.186, 9.151], [0.682, 6.555, 13.336], [7.186, 9.444, 6.966], [9.222, 9.454, 17.749], [4.014, 10.246, 23.612], [0.51, 6.691, 19.927], [9.24, 8.086, 19.444], [9.25, 2.6, 21.61], [7.51, 7.806, 23.566], [7.516, 10.249, 23.614], [5.762, 3.847, 23.194], [5.778, 2.826, 19.412], [7.513, 1.189, 22.089], [7.497, 4.011, 19.823], [6.376, 3.127, 15.053], [4.012, 2.553, 23.561], [9.076, 9.603, 15.577], [4.016, 6.434, 22.088], [9.263, 0.07, 21.8], [5.647, 1.365, 17.967], [4.011, 4.997, 23.62], [7.45, 8.628, 15.844], [2.256, 2.593, 21.609], [0.517, 4.993, 23.624], [9.258, 7.847, 21.608], [5.765, 0.07, 21.797], [9.239, 4.198, 17.938], [5.629, 6.435, 18.191], [7.541, 6.728, 19.923], [2.24, 2.788, 19.4], [7.526, 9.219, 19.631], [3.988, 3.984, 19.246], [5.766, 9.099, 23.186], [5.759, 2.597, 21.606], [2.278, 7.885, 19.496], [7.512, 4.998, 23.624], [0.441, 5.357, 18.264], [6.986, 7.287, 13.55], [0.507, 2.551, 23.564], [9.26, 3.848, 23.198], [5.746, 8.019, 19.472], [5.765, 5.318, 21.804], [4.005, 1.472, 19.929], [7.513, 6.437, 22.094], [3.989, 6.677, 19.992], [1.746, 3.798, 17.614], [2.267, 9.096, 23.187], [0.517, 6.431, 22.091], [7.398, 0.171, 18.161], [7.104, 5.684, 16.06], [2.272, 7.842, 21.602], [7.506, 2.555, 23.567], [4.02, 7.804, 23.56], [9.265, 5.321, 21.812], [0.392, 0.23, 18.312], [4.013, 1.184, 22.086], [9.23, 2.886, 19.52], [9.294, 6.688, 18.0], [7.425, 1.435, 19.87], [0.543, 1.479, 19.966], [0.522, 7.802, 23.558], [2.256, 1.2, 18.048], [2.265, 5.315, 21.801], [9.264, 9.1, 23.192], [0.532, 3.997, 19.781], [9.266, 1.418, 18.146], [0.515, 10.242, 23.617], [7.564, 5.428, 18.259], [4.041, 0.091, 18.324], [6.267, 3.889, 17.717], [2.261, 0.067, 21.798], [0.512, 1.183, 22.091], [2.263, 3.847, 23.194], [2.393, 9.05, 17.713], [5.766, 7.846, 21.602], [4.816, 4.012, 11.72], [3.349, 10.197, 15.733], [3.958, 2.085, 11.822], [7.875, 2.332, 15.308], [1.95, 3.325, 14.761], [7.905, 0.73, 16.026], [4.039, 5.578, 18.392], [7.672, 7.07, 15.15], [2.346, 4.457, 16.104], [0.325, 2.935, 13.887], [0.533, 9.196, 19.599], [2.738, 1.501, 15.115], [5.818, 4.401, 16.092], [9.407, 2.845, 14.827], [2.379, 6.317, 18.148], [5.691, 9.395, 17.947], [1.657, 8.044, 15.249], [3.289, 0.23, 11.834], [0.652, 10.244, 16.209]]}, "structure_after_r2SCAN": {"cell_angstrom": [10.5, 10.5, 29.0], "elements": "O O O O O O Si O O O O Si O Si O O O O O O Si Si O O O Si O O Si Si O O Si O O O Si Si O O O Si O Si O Si O O O O O Si Si Si O O Si Si O Si O Si O Si O O O Si O O O Si O O O Hf O O O Hf Hf Hf O O O Hf Hf O O O O O O O O O O O Hf O O Hf O Hf O Hf O O Hf Hf O O Hf O O Hf Hf Hf O O O O O Hf Hf Hf O O O O O O Hf O O O Hf Hf O O Hf Hf O O O O Hg Al O O Al Al Al Al O Hg Al O O O O O O", "tags": "1000110101101101010001000110101111010011010010111001100011011011001000101211222212112122121222211111122121122121211221122221211112122112111222121111111111111111111", "positions_angstrom": [[4.037, 5.029, 16.183], [0.661, 9.747, 8.352], [6.392, 0.08, 6.087], [7.056, 6.276, 7.977], [8.933, 1.374, 12.114], [6.541, 4.323, 9.709], [3.548, 4.322, 8.599], [9.759, 9.908, 13.535], [1.014, 5.761, 5.729], [10.018, 8.124, 10.045], [2.619, 5.27, 12.271], [2.032, 4.522, 6.028], [2.113, 8.765, 10.406], [6.396, 9.185, 10.095], [0.21, 8.219, 6.234], [8.554, 1.979, 9.597], [8.786, 9.761, 7.077], [3.64, 5.391, 9.799], [6.623, 9.384, 8.501], [3.448, 2.837, 9.246], [7.683, 5.137, 8.908], [3.349, 9.818, 10.495], [4.848, 4.446, 7.63], [6.923, 8.059, 6.152], [3.56, 4.6, 5.376], [10.146, 6.556, 9.684], [4.903, 6.605, 11.842], [0.083, 6.417, 8.14], [0.624, 9.301, 9.941], [8.781, 2.547, 8.101], [6.937, 7.81, 10.778], [0.186, 4.224, 12.513], [1.996, 9.502, 15.958], [3.873, 9.396, 19.562], [0.452, 0.403, 5.974], [0.834, 1.536, 13.081], [10.4, 6.648, 6.53], [6.131, 1.59, 6.654], [0.778, 5.91, 10.605], [9.534, 7.546, 15.023], [1.228, 3.154, 5.579], [0.997, 5.522, 12.16], [7.602, 1.926, 7.214], [0.953, 1.858, 6.54], [0.953, 5.803, 15.667], [5.069, 4.354, 6.023], [8.738, 5.807, 9.927], [4.802, 9.153, 10.361], [6.765, 2.472, 11.517], [2.431, 1.623, 7.15], [10.278, 2.245, 7.594], [10.264, 0.49, 12.481], [7.87, 1.398, 10.947], [3.51, 1.493, 8.342], [5.62, 2.829, 5.703], [5.017, 1.381, 7.808], [6.536, 6.829, 12.041], [6.417, 4.009, 11.291], [8.871, 6.285, 6.044], [3.915, 5.438, 11.393], [0.227, 10.45, 10.989], [7.275, 6.494, 6.385], [7.083, 5.258, 12.015], [0.55, 7.071, 14.728], [2.263, 4.556, 7.64], [8.531, 4.134, 7.97], [7.084, 0.004, 10.752], [10.399, 9.663, 6.906], [6.222, 5.468, 5.63], [3.064, 0.186, 9.151], [0.688, 6.756, 13.143], [7.186, 9.444, 6.966], [9.169, 9.655, 17.545], [3.944, 10.467, 23.398], [0.445, 6.9, 19.707], [9.185, 8.284, 19.242], [9.181, 2.82, 21.396], [7.44, 8.027, 23.352], [7.446, 10.469, 23.4], [5.692, 4.068, 22.98], [5.71, 3.026, 19.208], [7.443, 1.409, 21.875], [7.431, 4.224, 19.619], [6.333, 3.311, 14.814], [3.942, 2.774, 23.347], [9.011, 9.774, 15.433], [3.947, 6.654, 21.874], [9.194, 0.29, 21.586], [5.583, 1.554, 17.766], [3.941, 5.217, 23.406], [7.412, 8.765, 15.661], [2.187, 2.814, 21.395], [0.447, 5.214, 23.41], [9.188, 8.068, 21.395], [5.696, 0.291, 21.583], [9.188, 4.389, 17.732], [5.577, 6.623, 17.981], [7.478, 6.943, 19.705], [2.185, 2.984, 19.194], [7.476, 9.431, 19.428], [3.932, 4.19, 19.033], [5.696, 9.319, 22.972], [5.689, 2.817, 21.392], [2.22, 8.076, 19.289], [7.442, 5.218, 23.41], [0.379, 5.543, 18.074], [7.024, 7.375, 13.412], [0.437, 2.772, 23.351], [9.19, 4.068, 22.985], [5.691, 8.214, 19.266], [5.695, 5.538, 21.59], [3.937, 1.683, 19.713], [7.443, 6.657, 21.88], [3.933, 6.879, 19.77], [1.699, 3.984, 17.414], [2.197, 9.316, 22.973], [0.447, 6.651, 21.878], [7.326, 0.375, 17.983], [7.091, 5.823, 15.877], [2.203, 8.063, 21.388], [7.436, 2.775, 23.353], [3.95, 8.024, 23.346], [9.195, 5.542, 21.598], [0.326, 0.441, 18.109], [3.943, 1.405, 21.873], [9.167, 3.084, 19.312], [9.233, 6.889, 17.79], [7.368, 1.651, 19.657], [0.473, 1.69, 19.741], [0.452, 8.022, 23.345], [2.199, 1.381, 17.832], [2.195, 5.536, 21.588], [9.194, 9.32, 22.978], [0.476, 4.206, 19.579], [9.201, 1.623, 17.917], [0.445, 10.463, 23.404], [7.512, 5.614, 18.066], [3.99, 0.272, 18.131], [6.222, 4.056, 17.502], [2.192, 0.288, 21.584], [0.442, 1.404, 21.877], [2.193, 4.067, 22.98], [2.382, 9.201, 17.507], [5.696, 8.066, 21.388], [4.782, 4.002, 11.705], [3.334, 10.382, 15.561], [3.918, 2.083, 11.875], [7.813, 2.499, 15.142], [1.916, 3.497, 14.62], [7.809, 0.889, 15.817], [3.988, 5.786, 18.199], [7.702, 7.205, 15.012], [2.32, 4.666, 15.932], [0.3, 3.073, 13.79], [0.486, 9.4, 19.37], [2.707, 1.699, 15.031], [5.778, 4.573, 15.888], [9.374, 2.953, 14.704], [2.325, 6.494, 17.935], [5.637, 9.581, 17.746], [1.667, 8.228, 15.039], [3.273, 0.219, 11.848], [0.631, 10.405, 16.02]]}, "run_times": ["melt and quench of 2 cells with the learned potential PET-MAD, 64 runs (163 atoms): 2,232 to 5,127 s each on 4 vCPUs (AMD EPYC, Intel Xeon).", "r²SCAN relaxation, 123 runs (163 atoms): 96 to 1,731 s each on 16 vCPUs (AMD EPYC, Intel Xeon).", "HSE06 single point, 3 runs (163 atoms): 412 to 767 s each on 16 vCPUs (AMD EPYC, Intel Xeon)."]}